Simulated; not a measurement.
{"formula": "La5Mg4Sn", "space_group": "P4/mmm", "property": "relaxed structure and formation energy", "method": {"name": "r²SCAN", "program": "dft", "known_error": "On alloys and other crystals with few anions or none in our tests, it missed measured formation enthalpies by 0.05 eV per atom and volumes by 1.5% on average. Its competing phases and elements may have used any of our builds. Put on one zero, their energies agreed within 0.13 meV per atom in nine of ten, but about one magnetic run in fifty ended in another state."}, "notes": ["DFT took every step of the relaxation. No distortion of lower symmetry was looked for, except any that an order of spins or orbitals brings, so the crystal may be unstable against one.", "The values with spin–orbit coupling rest on a further run, with no atom moved and the spins started along c. All the others leave it out.", "The hull is built from a list of measured and predicted phases of these elements, in the same method. Most of those were relaxed by a learned potential and then loosely by DFT, which in a few left the potential's cell as it was.", "The states at the Fermi level are averaged over about 0.1 eV.", "A label such as La1 counts that element's sites, in the structure's order.", "The formation energy is relative to double hcp La, hcp Mg and grey Sn.", "Our list of phases has no other structure of this formula, so none was compared.", "r²SCAN puts grey tin, the reference for Sn, about 0.1 eV per atom too far below white tin, the metal (against the real difference in Mehl et al., arXiv:2010.07168). So a metal's formation energy can be about 0.1 eV too high for each Sn atom, as our fit to measured intermetallics also finds, with a wide scatter. That changes its energy above the hull only where elemental Sn is a competing phase."], "caution": "Some of these results are doubtful; see the notes after them.", "structure": {"cell": {"a": 4.012, "c": 19.579}, "sites": [["La", "1a", 0, 0, 0], ["La", "2g", 0, 0, 0.2034], ["La", "2g", 0, 0, 0.4042], ["Mg", "2h", 0.5, 0.5, 0.1018], ["Mg", "2h", 0.5, 0.5, 0.2998], ["Sn", "1d", 0.5, 0.5, 0.5]], "relaxed_in": "r²SCAN", "before_relaxation": {"source": "a calculated one from the Alexandria database", "space_group": "P4/mmm", "cell": {"a": 3.968, "c": 19.748}, "sites": [["La", "1a", 0, 0, 0], ["La", "2g", 0, 0, 0.2016], ["La", "2g", 0, 0, 0.4013], ["Mg", "2h", 0.5, 0.5, 0.1008], ["Mg", "2h", 0.5, 0.5, 0.2977], ["Sn", "1d", 0.5, 0.5, 0.5]]}}, "values": {"formation_energy_eV_per_atom": -0.261, "energy_above_hull_meV_per_atom": 58, "cohesive_energy_eV_per_atom": 3.24, "band_gap_eV": 0.0, "states_at_fermi_level_per_eV_per_atom": 0.87, "unenhanced_sommerfeld_coefficient_mJ_per_K2_per_mol_of_atoms": 2.05, "density_g_per_cm3": 4.8, "volume_Å3_per_atom": 31.52, "magnetic_order": "ferrimagnetic", "kind_of_order_is_decided_in_this_method": false, "net_moment_μB_per_formula_unit": 0.25, "formation_energy_with_spin_orbit_eV_per_atom": -0.264, "band_gap_with_spin_orbit_eV": 0.0, "states_at_fermi_level_with_spin_orbit_per_eV_per_atom": 0.86, "dimensions_of_bonding": 3, "is_polar": false, "nearest_neighbours_Å": {"La–Sn": 3.4, "La–Mg": 3.41}, "neighbours": {"La1": "8 Mg at 3.47 Å and 6 La (2 at 3.98 and 4 at 4.01 Å)", "La2": "8 Mg (4 at 3.41 and 4 at 3.46 Å) and 6 La (1 at 3.93, 1 at 3.98 and 4 at 4.01 Å)", "La3": "4 Sn at 3.40 Å, 4 Mg at 3.50 Å and 6 La (1 at 3.75, 1 at 3.93 and 4 at 4.01 Å)", "Mg1": "8 La (4 at 3.46 and 4 at 3.47 Å)", "Mg2": "8 La (4 at 3.41 and 4 at 3.50 Å)", "Sn": "8 La at 3.40 Å [cube]"}, "shortest_distances_of_other_pairs_Å": {"Mg–Mg": 3.88, "Mg–Sn": 3.92}, "lowest_mixture_of_other_formulas": [{"formula": "LaMg", "space_group": "Pm-3m", "share_of_atoms": 0.533, "formation_energy_eV_per_atom": -0.125, "structure_is_from": "the Materials Project"}, {"formula": "La5Sn3", "space_group": "P6_3/mcm", "share_of_atoms": 0.267, "formation_energy_eV_per_atom": -0.832, "structure_is_from": "the Materials Project"}, {"formula": "LaMg2", "space_group": "Fd-3m", "share_of_atoms": 0.2, "formation_energy_eV_per_atom": -0.15, "structure_is_from": "the Materials Project"}], "energy_above_that_mixture_meV_per_atom": 58, "lower_form_from_a_second_start": {"space_group": "P4/mmm", "cell": {"a": 4.143, "c": 18.367}, "sites": [["La", "1a", 0, 0, 0], ["La", "2g", 0, 0, 0.2061], ["La", "2g", 0, 0, 0.4136], ["Mg", "2h", 0.5, 0.5, 0.1031], ["Mg", "2h", 0.5, 0.5, 0.3065], ["Sn", "1d", 0.5, 0.5, 0.5]]}}, "notes_on_the_results": {"notes": ["A second start reached a lower form with another magnetic state, so the kind of order isn't decided.", "In a separate calculation of its elastic constants at 0 K, a strain lowered the structure's energy, so it came out mechanically unstable. These values are for it undistorted.", "Started from a learned potential's guess instead, DFT relaxes the crystal into another form, with space group P4/mmm and 31.53 Å³ per atom, which is 5 meV per atom lower. That form has no moments.", "Neighbours in that form: La1 has 8 Mg at 3.49 Å and 2 La at 3.78 Å. La2 has 8 Mg (4 at 3.46 and 4 at 3.49 Å) and 2 La at 3.78 and 3.81 Å. La3 has 2 La at 3.17 and 3.81 Å, 4 Sn at 3.33 Å and 4 Mg at 3.53 Å. Mg1 has 8 La at 3.49 Å. Mg2 has 8 La (4 at 3.46 and 4 at 3.53 Å) and 1 Sn at 3.55 Å. Sn has 8 La at 3.33 Å and 2 Mg at 3.55 Å. The shortest Mg–Mg distance is 3.74 Å.", "The other values and the later notes are of the crystal, and not of that form.", "The magnetic order is undecided, since the lowest states are too close to rank with confidence. DFT often gives a metal weak moments that the real one lacks, so this one's may not be real."]}, "run_times": {"relaxation_and_ground_state": ["The learned potential PET-MAD, first guess at the structure, which DFT may not use (10 atoms): 16 s on 4 vCPUs (AMD EPYC).", "r²SCAN single point, 19 runs (10 atoms): from 7 s (98 k-points, light settings) to 44 s (98 k-points, spin-polarised, light settings) on 4 vCPUs (AMD EPYC), summing to 6.8 min.", "r²SCAN single point, 7 runs (spin-polarised): from 9 s (20 atoms, 49 k-points, light settings) to 24 s (10 atoms, 288 k-points) on 16 vCPUs (AMD EPYC), summing to 94 s.", "r²SCAN relaxation, 3 runs (10 atoms): from 11 s (128 k-points, 5 steps) to 25 s (128 k-points, spin-polarised, 5 steps) on 16 vCPUs (AMD EPYC), summing to 47 s.", "r²SCAN single point with band energies (10 atoms, 288 k-points, bands at 96 k-points, spin-polarised): 28 s on 16 vCPUs (AMD EPYC).", "r²SCAN single point with density of states (10 atoms, 50 k-points, 400-point k-mesh for the density of states, spin-polarised): 18 s on 16 vCPUs (AMD EPYC).", "r²SCAN+SOC single point with density of states (10 atoms, 50 k-points, 400-point k-mesh for the density of states): 39 s on 16 vCPUs (AMD EPYC).", "Together these used 88 vCPU-minutes."]}}